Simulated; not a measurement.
{"formula": "GeS", "space_group": "P2_1/m", "property": "point defect", "of": {"defect": "Li on Ge's site"}, "method": {"name": "HSE06 supercell at one k-point, with the atoms held where r²SCAN+rVV10 left them after a search in PBEsol, and corrected for its size", "program": "VASP 6.6.1, with our DFT code for the band gap and the permittivities, and pydefect 0.10.1 for the correction"}, "notes": ["Charges from +1 to −1 were calculated, in a supercell of 48 atoms whose images lie 10.6 Å apart. There, at one mean-value k-point, away from Γ, VASP relaxed ten defect structures with PBEsol, and then, with r²SCAN+rVV10, the best at each charge that the defect held. A relaxation stops, often at its first step in the second functional, once it is predicted to gain under 4 meV more in the first or 8 meV in the second, and that gain is counted. One that runs out of steps may have up to 50 meV left. The size correction (after Kumagai and Oba) uses a static permittivity of 10 to 40 by axis.", "Only the nearest neighbours are listed, so longer bonds may be left out.", "A shallow level's depth isn't the hybrid's own, since the model takes its mass and permittivity from the study in r²SCAN."], "caution": "Some of these results are doubtful; see the notes after them.", "values": {"host_band_gap_eV": 0.47, "stable_charges": [0, -1], "transition_levels": [{"charges": "0/-1", "above_valence_band_eV": 0.0, "below_conduction_band_eV": 0.47, "kind": "shallow acceptor"}]}, "structure": {"cell": {"a": 4.495, "b": 3.636, "c": 5.639, "beta": 110.66}, "sites": [["Ge", "2e", 0.2421, 0.25, 0.389], ["S", "2e", 0.1326, 0.25, 0.7771]], "relaxed_in": "r²SCAN+rVV10", "starting_structure": "a calculated one from the Alexandria database"}, "ground_state": {"method": "r²SCAN+rVV10", "program": "our DFT code", "energy_above_hull_meV_per_atom": 50, "magnetic_order": "none"}, "notes_on_the_results": {"notes": ["The perfect crystal gains by a distortion that a defect or a carrier set off in another calculation, so it is probably unstable at 0 K, and these numbers are for the undistorted form.", "VASP then ran HSE06 on three of the defect's structures and on the perfect cell, with the atoms held. Those are the states that were stable in r²SCAN or might become so, and the hybrid hasn't tested any other charge. The valence-band top is the perfect cell's highest level, moved by r²SCAN's step from its k-point to the true top, and the gap of 0.5 eV is HSE06's by our DFT code.", "As the Fermi level rises through the gap, the defect's charge goes from 0 to −1. (0/−1) is shallow: no deeper state of its hole was found, and a hydrogen-like model with a calculated band mass of 0.21 free-electron masses binds it by under 0.01 eV. No positive state was found to be stable in the gap.", "Counting from the valence-band top, the study from r²SCAN+rVV10's energies, in the same gap, has (0/−1) shallow, under 0.01 eV from the valence-band top by a hydrogen-like model.", "At a charge of −1, it has 3 S at 2.35 to 2.70 Å, where Ge had 3 S at 2.42 Å and 2 Ge at 2.86 Å (of which 2 Ge are now 3.26 to 3.36 Å away and 1 S is now 3.11 Å away), and lies 0.7 Å off the site.", "The remaining notes are on the crystal's structure and ground state.", "Another structure of this formula, a measured one (COD 2107064) in space group Pnma, whose strongest bonds, judged by their lengths, form layers, lies 30 meV per atom below the crystal.", "In r²SCAN+rVV10, a gap as narrow as this crystal's is often half the real one, or less."], "on_the_method": {"known_error": "Only two deep acceptors' levels were checked, which were 0.06 and 0.13 eV deeper than measured."}}, "run_times": {"this_property": ["Our DFT code, r²SCAN single point, 2 runs (4 atoms): 4 s (96 k-points) and 8 s (420 k-points) on 4 vCPUs (AMD EPYC).", "Our DFT code, r²SCAN single point with band energies, 4 runs (4 atoms, 270 k-points): from 5 s (bands at 20 k-points) to 10 s (bands at 390 k-points) on 4 vCPUs (AMD EPYC), summing to 29 s.", "Our DFT code, HSE06 single point with band energies, 3 runs (4 atoms, 180 k-points): from 54 s (bands at 5 k-points) to 69 s (bands at 10 k-points) on 16 vCPUs (AMD EPYC), summing to 3.0 min.", "Our DFT code, r²SCAN single point with band energies (4 atoms, 200 k-points, bands at 4 k-points): 6 s on 4 vCPUs (AMD EPYC).", "Our DFT code, r²SCAN DFPT Γ-point phonons, permittivity and Born charges with their ground state (4 atoms, 420 k-points, further k-points of its own for the field's response): 32 s on 16 vCPUs (AMD EPYC).", "pydefect, finite-size charge corrections, 10 runs: 2 to 3 s each on 4 vCPUs, summing to 21 s.", "Its runs, timed or not, include those on the perfect crystal, and the semilocal search for the defect's structures."]}}